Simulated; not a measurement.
{"formula": "Ti6Ni16Si7", "space_group": "Fm-3m", "property": "dilute substitutional solute", "of": {"solute": "P"}, "method": {"name": "r²SCAN supercell, relaxed in a fixed cell and corrected for its strain", "program": "dft", "known_error": "In pure non-magnetic metals, plain r²SCAN missed 22 measured heats of solution by 0.13 eV on average and up to 0.5, 32 changes of volume by 0.6 Å³ and up to 3.8, with transition metals' the worst, and 18 bindings with a vacancy by 0.07 eV and up to 0.2, and all three heats at saturation were 0.3 to 0.7 eV too high; no compound was checked."}, "notes": ["One atom of P took the place of one of Si or Ti or Ni in a supercell of 116 atoms that repeats every 11.1 Å, and the atoms were relaxed in the fixed cell. Each of five unlike sites was calculated.", "An element's sites are numbered in the order in which the structure lists them."], "values": {"replaces": "Si", "site": ["Si", "4a", 0, 0, 0], "heat_of_solution_from_its_element_eV": -1.92, "chemical_potential_of_the_replaced_atom_for_that_heat_from_its_element_eV": -1.51, "heat_of_solution_at_saturation_eV": -0.1, "change_of_volume_Å3_per_solute_atom": -1.7}, "structure": {"cell": {"a": 11.086}, "sites": [["Ti", "24e", 0.2978, 0, 0], ["Ni", "32f", 0.1178, 0.1178, 0.1178], ["Ni", "32f", 0.3339, 0.3339, 0.3339], ["Si", "4a", 0, 0, 0], ["Si", "24d", 0, 0.25, 0.25]], "relaxed_in": "r²SCAN", "starting_structure": "a calculated one from the Materials Project"}, "ground_state": {"method": "r²SCAN", "program": "dft", "energy_above_hull_meV_per_atom": 0, "magnetic_order": "none"}, "notes_on_the_results": {"notes": ["Its heat of solution on Si1 is −1.92 eV, counted from black P (space group Cmce; measured enthalpies usually start from red P or else from white P, which lies higher), so dissolving it gives off heat. That is for the growth of the host that favours the solute most, with a chemical potential, counted from the element at 0 K, of −1.51 eV for Si, in equilibrium with solid TiNi₃ from the Materials Project and solid TiNiSi from the Materials Project. The heat would be −1.65 eV on Si2, −0.42 eV on Ti, 0.11 eV on Ni2 and 0.74 eV on Ni1, in the growth that favours each. So those differences needn't be site preferences. The P prefers the site of Si1 to that of Ni2 by 2.11 eV where the host is grown poorest in Si, the site of Si1 to that of Ti by 1.26 eV where it is poorest in Ti, and the site of Si1 to that of Ti by 0.91 eV where it is poorest in Ni. At saturation the heat on Si1 is −0.10 eV, with chemical potentials, counted from the elements at 0 K, of −1.74 eV for P and −1.43 eV for Si, in equilibrium with solid TiNi₃ from the Materials Project, solid TiNiP from the Materials Project and solid Ni₃Si from the Materials Project. With little or no cost even then, it may dissolve far beyond the dilute limit, or form a compound that isn't listed.", "With the P on Si1, relaxing moves the nearest atoms: 8 Ni by 0.03 Å inwards. The P stays on the site, and as nearest neighbours has 8 Ni at 2.23 Å. By the cell's stress and the host's bulk modulus, each atom of P would shrink the crystal by 1.7 Å³, or 14% of a mean atom's volume. This state has no moments, and no run started with one on the solute.", "On Si2 the P would change the volume by −1.5 Å³, and has 8 Ni at 2.23 to 2.45 Å. On Ti it would change the volume by +1.8 Å³, ends 1.56 Å off the site, and has 5 Ti at 2.47 to 2.86 Å and 4 Ni at 2.73 Å. On Ni2 it would change the volume by +1.8 Å³, and has 3 Si at 2.40 Å, 6 Ni at 2.42 to 2.45 Å and 3 Ti at 2.74 Å. On Ni1 it would change the volume by +2.4 Å³, and has 6 Ni at 2.36 to 2.64 Å, 4 Si at 2.49 to 2.57 Å and 3 Ti at 2.76 Å.", "No site between the atoms was calculated. Each cell was relaxed again after the P had been pushed 0.3 Å off its place, so that no symmetry could hold it. That gained no more than 0.02 eV. A lower form may still have been missed. Zero-point motion and the entropy of vibrations are left out."]}, "run_times": {"this_property": ["Choice of a supercell, 2 runs: 1 to 2 s each on 16 vCPUs (AMD EPYC).", "r²SCAN single point (29 atoms, 432 k-points): 45 s on 4 vCPUs (Intel Xeon Platinum 8375C).", "r²SCAN single point, 12 runs: from 12 s (29 atoms, 432 k-points) to 5.0 min (116 atoms, 3×3×3 k-mesh, spin-polarised) on 16 vCPUs (Intel Xeon), summing to 34 min.", "r²SCAN relaxation in a fixed cell, 15 runs (116 atoms, 3×3×3 k-mesh): from 41 s (4 steps) to 13 min (7 steps) on 16 vCPUs (Intel Xeon), summing to 64 min.", "Together these used 26 vCPU-hours.", "Its runs, timed or not, include those on the perfect crystal, but not any shared ones behind its elements' energies and its competing phases."]}}